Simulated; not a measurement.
{"formula": "BaZn2P2", "space_group": "P-3m1", "property": "spin–orbit splittings at the band edges", "method": {"name": "r²SCAN with spin–orbit coupling", "program": "dft", "known_error": "In our tests on 11 semiconductors with no atom heavier than tellurium, r²SCAN's split-off energies were typically 5% under the measured ones (in Carrier and Wei, arXiv:cond-mat/0403409), while its gaps are usually too narrow, and its spin splittings have had only one test against measurement (Sakano et al., arXiv:1205.3005)."}, "notes": ["The bands, and so the gap, were made self-consistent with spin–orbit coupling, with no atom moved.", "The crystal has an inversion, which with time reversal keeps every level twofold, so no band's spins are split."], "caution": "The crystal's structure or ground state is in some doubt; see the notes after the results.", "structure": {"cell": {"a": 4.139, "c": 7.444}, "sites": [["Ba", "1a", 0, 0, 0], ["Zn", "2d", "1/3", "2/3", 0.3759], ["P", "2d", "1/3", "2/3", 0.7119]], "relaxed_in": "r²SCAN", "starting_structure": "a calculated one from the Open Quantum Materials Database"}, "values": {"r²SCAN_gap_without_the_coupling_eV": 0.87, "r²SCAN_gap_with_the_coupling_eV": 0.85, "valence_top_at": "Γ", "conduction_bottom_at": "L", "valence_spin_splitting_meV": 0, "valence_spin_splitting_coefficient_α_eV_Å": 0, "conduction_spin_splitting_meV": 0, "conduction_spin_splitting_coefficient_α_eV_Å": 0}, "ground_state": {"method": "r²SCAN", "program": "dft", "energy_above_hull_meV_per_atom": 43, "magnetic_order": "none"}, "notes_on_the_results": {"notes": ["Without the coupling, the valence edge at Γ has three levels within 140 meV. With it, the second pair of levels there lies 29 meV lower than the first, and the third 168 meV lower. The closest fit to one threefold level has a split-off energy of 59 meV. That doesn't count as a value, since unrelated levels can fit an energy so far under their spread by chance.", "Without the coupling, the conduction edge isn't a threefold level that lies clear of the other bands, so it gets no split-off energy.", "The remaining notes are on the crystal's structure and ground state.", "The crystal lies 43 meV per atom above another structure of this formula, one built by analogy with a form of BaZn₂As₂, in space group Pnma.", "At its size, the gap in r²SCAN is typically 20 to 40% too narrow, by our tests, and can be under half the real one."]}, "run_times": {"this_property": ["r²SCAN+SOC single point with band energies (5 atoms, 196 k-points, with a search for the band edges over many further k-points): 7 s on 16 vCPUs (AMD EPYC)."]}}